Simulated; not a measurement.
{"formula": "Mg3CuSn", "space_group": "Pmma", "property": "electric field gradients and quadrupole couplings", "method": {"name": "r²SCAN", "program": "dft", "known_error": "In our tests on 74 crystals, 83 quadrupole couplings of various elements lay typically 10% from the measured ones, and within 25% four times in five, though small ones can be far off."}, "notes": ["The gradients are for atoms at rest. Vzz is the tensor's principal value of largest size. A coupling is the size of eQVzz/h, for the isotope's tabulated quadrupole moment Q (Stone, IAEA, INDC(NDS)-0833, 2021). A site's number counts its element's sites in the structure's order.", "Spin–orbit coupling is left out, which can move the gradients at and beside Sn. In our tests it moved some heavy elements' by next to nothing, and Bi's in Bi₂Se₃ by over half."], "caution": "Some of these results are doubtful; see the notes after them.", "structure": {"cell": {"a": 8.727, "b": 3.063, "c": 7.642}, "sites": [["Mg", "2e", 0.25, 0, 0.0612], ["Mg", "4i", 0.0469, 0, 0.7122], ["Cu", "2b", 0, 0.5, 0], ["Sn", "2f", 0.25, 0.5, 0.4411]], "relaxed_in": "r²SCAN", "starting_structure": "a calculated one from the Alexandria database"}, "values": {"sites": {"Mg1": {"Vzz_1e21_V_per_m2": 1.68, "asymmetry": 0.59, "isotope": "25Mg", "quadrupole_coupling_size_MHz": 8.09, "highest_NQR_line_MHz": 2.29}, "Mg2": {"Vzz_1e21_V_per_m2": 1.22, "asymmetry": 0.45, "isotope": "25Mg", "quadrupole_coupling_size_MHz": 5.88, "highest_NQR_line_MHz": 1.7}, "Cu": {"Vzz_1e21_V_per_m2": 0.74, "asymmetry": 0.0, "Vzz_axis": "at 37° to its shortest bond (to Mg)", "isotope": "63Cu", "quadrupole_coupling_size_MHz": 3.95, "highest_NQR_line_MHz": 1.98}, "Sn": {"Vzz_1e21_V_per_m2": 8.41, "asymmetry": 0.3}}}, "ground_state": {"method": "r²SCAN", "program": "dft", "energy_above_hull_meV_per_atom": 172, "magnetic_order": "none"}, "notes_on_the_results": {"notes": ["At Cu, a coarser mesh of k-points changes the gradient by 8%.", "Among the atoms of Cu, Vzz lies along 2 different directions.", "By Löwdin's projections, Cu's d orbitals hold 9.86 electrons, and dxy + dx²−y² − (dxz + dyz)/2 − dz² is −0.01, with z along the axis of Vzz. These counts move charge from anions to cations, so they compare only between sites with like neighbours, and to about 0.03 electron. A positive imbalance makes Vzz more positive, but uneven p orbitals, which aren't counted, often outweigh it.", "At Mg1, Mg2 and Sn, a coarser mesh of k-points may change the gradient by up to a quarter, or by 0.04 × 10²¹ V/m² where it is small."]}, "run_times": {"this_property": ["r²SCAN single point with electric field gradients, 2 runs (10 atoms): 22 s (900 k-points) and 44 s (1,904 k-points) on 16 vCPUs (Intel Xeon).", "r²SCAN single point (10 atoms, 440 k-points): 82 s on 4 vCPUs (Intel Xeon).", "Together these used 23 vCPU-minutes."]}}